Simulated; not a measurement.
{"formula": "SrAgSF", "space_group": "P4/nmm", "property": "point defect", "of": {"defect": "interstitial H"}, "method": {"name": "r²SCAN supercell at one k-point, searched from several starting structures in PBEsol, corrected for its size, and set against HSE06's band edges", "program": "VASP 6.6.1, with our DFT code for the band edges and the permittivity, and pydefect 0.10.1 for the correction", "known_error": "This sort of defect wasn't checked systematically, but donors' levels deeper than 0.1 eV were 0.4 eV from measured ones on average, and anion vacancies' 0.6 eV; formation energies were 0.5 eV off for Schottky and Frenkel pairs, nearly all in halides, and a like calculation of neutral oxygen vacancies was 0.8 eV off."}, "notes": ["Charges from +1 to −1 were calculated, in a supercell of 64 atoms whose images lie 11.5 Å apart. There, at one mean-value k-point, away from Γ, VASP relaxed twelve defect structures with PBEsol, and then, with r²SCAN, the best at each charge that the defect held. A relaxation stops, often at its first step in the second functional, once it is predicted to gain under 4 meV more in the first or 8 meV in the second, and that gain is counted. One that runs out of steps may have up to 50 meV left. The size correction (after Kumagai and Oba) uses a static permittivity of 11 to 26 by axis.", "Only its likeliest places were calculated, so a lower one may have been missed. Only the nearest neighbours are listed, so longer bonds may be left out.", "The remaining notes are on the crystal's structure and ground state.", "r²SCAN puts Cu's and Ag's filled d levels too high, so such a compound's gap is typically 0.6 to 1.1 eV too narrow, and can close."], "caution": "Some of these results are doubtful; see the notes after them.", "structure": {"origin_choice": 2, "cell": {"a": 4.066, "c": 9.117}, "sites": [["Ag", "2a", 0.75, 0.25, 0], ["Sr", "2c", 0.25, 0.25, 0.345], ["S", "2c", 0.25, 0.25, 0.8067], ["F", "2b", 0.75, 0.25, 0.5]], "relaxed_in": "r²SCAN", "starting_structure": "a calculated one from the Materials Project"}, "values": {"stable_charges": null, "transition_levels": null, "formation_energy_with_fermi_level_at_valence_band_top_eV": null, "formation_energy_with_fermi_level_in_mid_gap_eV": null}, "ground_state": {"method": "r²SCAN", "program": "our DFT code", "energy_above_hull_meV_per_atom": 0, "magnetic_order": "none"}, "notes_on_the_results": {"notes": ["The band edges are HSE06's, by our DFT code, 2.3 eV apart. Aligned by the mean electrostatic potential, HSE06's valence-band top lies 0.47 eV below r²SCAN's, and its conduction-band bottom 0.16 eV above r²SCAN's, whose gap is 1.69 eV with the supercell's settings. Unless it is said below, a deep level stays put while those edges move, so its depth changes by that edge's shift.", "The defect's levels aren't settled, since the perfect crystal itself gains by the distortion that the defect sets off.", "What follows is what came out all the same, and none of it is settled. Started from the distortion around one of the defect's states, the perfect supercell falls by 0.13 eV in PBEsol, and each state's energy may hold a gain of that kind. As the Fermi level rises through the gap, the defect's charge goes from +1 to −1. (+1/−1) isn't settled: at a charge of 0, the search for a trapped electron found only one that has at most a quarter of its orbital on any one atom, and whose depth this method can't give. Such a carrier can still be a small polaron that one atom shares with its neighbours. By r²SCAN or r²SCAN+rVV10, with the self-interaction taken out, most that we examined had over two thirds of their orbital on seven atoms. Whatever that state's energy, the charges +1 and −1 cross 1.82 eV above the valence-band top and 0.49 eV below the conduction-band bottom, so the donor level is at least that deep. The charge of −1 may not be stable at all, since the state at a charge of 0 may lie lower.", "At a charge of +1, it has 1 S at 1.36 Å. At a charge of −1, it has 4 Ag at 2.05 to 2.22 Å and 1 Sr at 2.33 Å.", "Formation energy, not settled: 1.26 eV with the Fermi level in mid-gap (0.10 eV at the valence-band top and 1.43 eV at the conduction-band bottom), under the conditions of growth that favour the defect most, with a chemical potential, counted from the element at 0 K, of −0.71 eV for H, in equilibrium with H₂ gas at 1000 K and 1 bar. Steam and other gaseous compounds are counted only as solids at 0 K, so in a crystal that hydrogen reduces easily the true energy is higher. From H₂ gas at 1000 K and 1 bar, whatever else that would form, H⁺ costs 0.10 eV with the Fermi level at the valence-band top.", "These further numbers aren't settled. A state at a charge of 0 isn't counted, since a carrier might trap itself more deeply. If it is counted, then by r²SCAN's own states, at +1, 0 and −1, the metastable (+1/0) lies 0.07 eV below the conduction-band bottom. At a charge of 0 the search for a trapped electron found one that is bound by 0.46 eV, but only 17% of it lies on its leading atom. The distortion that traps the electron costs 1.70 eV, so that its light would peak at 0.15 eV.", "Another form of this crystal is 3 meV per atom lower, so this one may be unstable to a distortion that this supercell can't hold."]}, "run_times": {"this_property": ["Our DFT code, r²SCAN single point (8 atoms, 64 k-points): 5 s on 4 vCPUs (AMD EPYC).", "Our DFT code, HSE06 single point (8 atoms, 64 k-points): 16 s on 16 vCPUs (AMD EPYC).", "Our DFT code, r²SCAN single point with band energies (8 atoms, 128 k-points, bands at 4 k-points): 7 s on 4 vCPUs (AMD EPYC).", "Our DFT code, r²SCAN DFPT Γ-point phonons, permittivity and Born charges with their ground state (8 atoms, 100 k-points, further k-points of its own for the field's response): 27 s on 16 vCPUs (AMD EPYC).", "Our DFT code, r²SCAN DFPT Γ-point phonons with their ground state (8 atoms, 384 k-points): 41 s on 16 vCPUs (AMD EPYC).", "pydefect, finite-size charge corrections, 15 runs: 2 to 4 s each on 4 vCPUs, summing to 41 s.", "Its runs, timed or not, include those on the perfect crystal, and any on an element, but not those behind its hull of competing phases."]}}